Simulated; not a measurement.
{"formula": "MgZn7Se8", "space_group": "F-43m", "property": "core-level binding energy in X-ray photoemission", "of": {"line": "Zn 2p3/2"}, "method": {"name": "HSE06 without the valence electrons' spin–orbit coupling, with a core electron taken out of one atom in a supercell of 64 atoms, and the valence electrons relaxed (ΔSCF)", "program": "dft", "known_error": "In our tests without moments, this calculation in HSE06 put 15 measured lines of elements past Ti too low by 0.4 to 2.8 eV, so only differences between one element's crystals should be set against measurements."}, "notes": ["The hole leaves the supercell charged. The DFT code adds 0.29 eV for its periodic images, with the electrons' permittivity of 6.1 that it gives in r²SCAN.", "Counted from the valence band's top, an energy tells as much of that top as of the atom's charge, and a spectrum that is counted from the Fermi level would lie higher.", "The sites of Zn are numbered as the structure lists them, and a value without a site is the mean over its atoms.", "The energies are the calculation's own, with no measured line to set their scale. In the supercell, the DFT code's search for a lower state of the electrons was off. Satellites, vibrations and surfaces are left out.", "The remaining notes are on the crystal's structure and ground state.", "The gap in r²SCAN is typically 20 to 30% too narrow, by our tests."], "structure": {"cell": {"a": 11.402}, "sites": [["Mg", "4a", 0, 0, 0], ["Zn", "4b", 0.5, 0.5, 0.5], ["Zn", "24g", 0, 0.25, 0.25], ["Se", "16e", 0.128, 0.128, 0.128], ["Se", "16e", 0.6251, 0.6251, 0.6251]], "relaxed_in": "r²SCAN", "starting_structure": "an ordered model of a disordered alloy, made by putting other elements into a structure from the Materials Project or the Crystallography Open Database and relaxing it with the learned potential PET-OMat"}, "values": {"binding_energy_from_the_valence_band_top_eV": 1018.12, "binding_energy_from_the_valence_band_top_by_site_eV": {"Zn1": 1018.13, "Zn2": 1018.12}, "counted_from": "the valence band's top"}, "ground_state": {"method": "r²SCAN", "program": "dft", "energy_above_hull_meV_per_atom": 9, "magnetic_order": "none"}, "notes_on_the_results": {"notes": ["The same calculation in plain r²SCAN gives a mean of 1023.76 eV. Part of that difference is the core's own, and alike in all of the element's crystals."]}, "run_times": {"this_property": ["HSE06 single point (16 atoms, 32 k-points): 39 s on 16 vCPUs (AMD EPYC).", "r²SCAN DFPT permittivity and Born charges with their ground state (16 atoms, 4×4×4 k-mesh, further k-points of its own for the field's response): 38 s on 16 vCPUs (AMD EPYC).", "pydefect, image-charge correction: 2 s on 4 vCPUs (AMD EPYC).", "HSE06 ΔSCF core-level binding energy from a ground state and a spin-polarised core-hole run, 2 runs (64 atoms, 2×2×2 k-mesh): 50 to 84 min each on 32 vCPUs (Intel Xeon).", "r²SCAN single point (16 atoms, 32 k-points): 13 s on 4 vCPUs (AMD EPYC).", "r²SCAN ΔSCF core-level binding energy from a ground state and a spin-polarised core-hole run, 2 runs (64 atoms, 2×2×2 k-mesh): 1.9 to 3.0 min each on 16 vCPUs (AMD EPYC).", "Together these used 74 vCPU-hours."]}}